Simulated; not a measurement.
{"property": "capture of carriers at a defect's level", "host": "α-Al₂O₃", "formula": "Al2O3", "space_group": "R-3c", "defect": "N on a site of O next to Zr on a site of Al", "symbol": "N_O–Zr_Al", "level": "(+2/+1)", "series": ["Capture at the levels of N_O–Zr_Al in α-Al₂O₃", "Capture at the (+2/+1) level of N_O in α-Al₂O₃, alone and with a neighbouring defect", "Capture at the (+2/+1) level of Zr_Al in α-Al₂O₃, alone and with a neighbouring defect"], "method": "Every value is calculated by DFT, and not measured, in our plane-wave PAW DFT code. Each is under its method's name: the screened hybrid HSE06; DD-r²SCAN, which is r²SCAN with a share of 1/ε∞ = 0.322 of unscreened exact exchange; the middle-range hybrid HISS; or plain r²SCAN, whose gap is too narrow. The cell has 190 sites, on r²SCAN's lattice, with one mean-value k-point and smooth cutoffs centred on 510 eV (HSE06 and HISS) and 540 eV (DD-r²SCAN and r²SCAN). Each charge's start came from a search of many sites, shapes and spins in r²SCAN and HSE06, on an earlier build. HSE06 relaxed those starts. To find two states that a downhill path joins, one charge's structure is then given the other charge and relaxed. Each method relaxed both states at those spins, and followed each along the line through the minima, with closed shells kept unpolarised. Lower electronic states were searched for at both minima's structures, and not at the other points. The points take a looser SCF tolerance than the default, which moved a test's energy by under 0.2 meV. Where the carrier leaves its orbital on the defect, the difference of the two curves is extended as a straight line. Levels have Kumagai and Oba's correction (Phys. Rev. B 89, 195205), and count from that method's own band edges. The ions beyond the cell are added, as a second vibration that a point charge displaces, to the relaxation energies, Huang–Rhys factors, light, barriers and cross-sections. Cross-sections follow Alkauskas, Yan and Van de Walle (Phys. Rev. B 90, 075202), on each method's anharmonic curves. All take HSE06's electron–phonon coupling with the bands within 26 meV of the edge, uncorrected for the cell's charge, and a point charge's Sommerfeld factor at HSE06's harmonic mean mass. That analysis is by our own code. There is no spin–orbit coupling, dispersion term, vibrational entropy or narrowing of the gap by vibrations.", "lab_check": {"result": "This kind missed most of the marks that were set before it was compared with measurements. Only its levels passed. The figures are HSE06's, mostly for Si, Ge and GaN, and no gate oxide or silicon nitride was checked.", "levels": "Passed in HSE06 and DD-r²SCAN, and missed in the other two. 55 of 57 were found, and missed by 0.13 eV on average (10% of the gap), and by up to 0.67. DD-r²SCAN's missed by 0.13, HISS's by 0.18 and r²SCAN's by 0.28. Differences within a host missed by 0.14 eV, which is 90% of their mean size, though those over 0.2 eV had the right sign in 93% of pairs. The only three in oxides (Ga₂O₃ and ZnO) were all about 0.4 eV too shallow (34 to 71% of their depth). HSE06's gaps of GaN and AlN are 8% too narrow, and the other hybrids' 5 to 16% too wide. Oxides' gaps may be further off.", "relaxation_energies": "Missed. 20 were too large by 0.17 eV on average (53% of the measured mean), as an offset and not a factor, and the other hybrids' were larger still. In GaN about 0.07 eV of that comes from how the measured ones are defined. Changes within a host were good to 28%, and those over 0.1 eV had the right sign in 96% of pairs. Ten phonon energies were 37% too low, largely as they leave out the ions beyond the cell.", "light": "Missed. All 16 energies were too low, by 0.45 eV on average (17%; DD-r²SCAN's missed by 12% and HISS's by 11%) and by up to 1.3 in ZnO, though changes over 0.2 eV within a host all had the right sign. Ten widths in GaN were within 11% on average, but their order was unreliable.", "cross_sections": "Missed badly. 30 of 44 got a value. The 16 that release under three times their relaxation energy were off by a median factor of 10, and by up to 10⁵. The other 14 were off by a median factor of about 6,000, and by up to 10¹⁰ or more, nearly all too low, as were all 7 at attractive centres.", "barriers": "Missed. The cross-sections' own had a value for only 11, which missed by 0.02 eV on average, or as much as their size. Of the 16 classical barriers on the curves, 8 were under 0.1 eV, and the rest were 0.12 to 2.3 eV. So a high barrier or a small cross-section here doesn't show that the real capture is slow."}, "known_error": "A random sample, of 69 levels of 25 defects, was repeated in HSE06 in a cell about twice as large, at one k-point. In gaps over 2 eV the levels moved by 0.3% of the gap on average, the relaxation energies by 1.5% of their mean and the barriers by 5% of theirs. In narrower gaps those were 1.3%, 7% and 27%, the last mostly in a few cases. Cross-sections typically moved under twofold, but at worst by over 10⁵ (in Ge). By the later, fuller set of those repeats, about one in nine distances between the minima, and one in seven Huang–Rhys factors, moved by 10% or more. Searching 26 crossings in all coordinates changed their barriers by about 20% of their mean, and lowered 5 by over 0.1 eV. In a small cell, VASP's HSE06 repeated 172 sums of the two relaxation energies to 0.3% of their mean in the wider gaps, and to 0.5% in the narrower. In one more it ended in another electronic state, and was 55% higher. A barrier that rests on an extended curve is rough. Searching 61 defects again, with three times the random moves, found a lower state at 7 of their 183 stable charges (4%).", "definitions": "Q is the mass-weighted distance along the straight line from the higher charge's minimum (x = 0) to the lower's (x = 1). A charge's relaxation energy is its energy at the other's structure above its own minimum. Its phonon energy is from the cell's curvature along Q about that minimum, and its Huang–Rhys factor counts the phonons in its relaxation. A barrier on the curves is the least classical energy at which the two states meet, with the carrier at its band's edge. Tunnelling or a crossing off the line can make a real activation energy far lower, and a repulsive centre's field adds to it. Marcus's is (released − λ)²/4λ, for the mean relaxation energy λ, where the two are within twofold. A capture is inverted if it releases more than the final charge's relaxation energy. Light's energies are vertical ones, between the level and that band's edge. They're given where they lie in the gap and both charges keep the carrier on the defect, and don't show that it glows. A width is at half height, for a Gaussian. It takes one vibration along the line for all those in the cell, and so is narrower than they would give wherever soft and stiff ones both take part. A cross-section is for direct capture by many phonons alone, into one final structure, and is the coefficient over √(3kT/m), with the density-of-states mass. It leaves out capture through excited or hydrogen-like states, other vibrations, Auger capture and light, so a real one can be far larger. The carrier is taken to be in its band, though many oxides trap holes by themselves. A host's atom between the sites, with an empty site beside it, has sometimes just swung aside by about 1 Å, with its bonds whole. A small v is a vacancy.", "notes_with_values_in_HSE06_unless_they_name_another_method": ["Some of these results are doubtful; see the notes after them."], "band_gap_eV": {"HSE06": 8.11, "DD-r²SCAN": 10.15, "HISS": 9.45, "r²SCAN": 7.15}, "level_above_valence_band_eV": {"HSE06": 1.11, "DD-r²SCAN": 1.86, "HISS": 1.58, "r²SCAN": 0.12}, "distance_between_the_minima_u½Å": {"HSE06": 3.86, "DD-r²SCAN": 3.9, "HISS": 3.95, "r²SCAN": 3.69}, "longest_move_of_an_atom_Å": {"HSE06": 0.73, "DD-r²SCAN": 0.74, "HISS": 0.75, "r²SCAN": 0.7}, "part_of_each_relaxation_energy_from_ions_beyond_the_cell_eV": 0.39, "states": [{"charge": 2, "net_spin_μB": 0, "structure_in_HSE06": "One N lies 0.44 Å from a 4-fold site of O, with 1 O at 1.56 Å, 3 Al at 1.96 to 2.02 Å and 1 Zr at 2.30 Å. One Zr lies on a 6-fold site of Al, with 5 O at 1.96 to 2.19 Å and 1 N at 2.30 Å. Those two atoms are 2.30 Å apart. Of the host's other atoms, these have drawn apart: Al–O from 1.97 to 2.90 Å.", "relaxation_is_a_rough_one_from_an_extended_curve_in": "r²SCAN", "relaxation_energy_eV": {"HSE06": 2.12, "DD-r²SCAN": 2.45, "HISS": 2.56, "r²SCAN": 1.38}, "phonon_energy_meV": {"HSE06": 75, "DD-r²SCAN": 77, "HISS": 82, "r²SCAN": 64}, "Huang_Rhys_factor": {"HSE06": 27.0, "DD-r²SCAN": 30.0, "HISS": 30.0, "r²SCAN": 19.0}}, {"charge": 1, "net_spin_μB": 1, "structure_in_HSE06": "One N lies on a 4-fold site of O, with 3 Al at 1.91 to 2.05 Å and 1 Zr at 2.18 Å. One Zr lies on a 6-fold site of Al, with 5 O at 1.97 to 2.17 Å and 1 N at 2.18 Å. Those two atoms are 2.18 Å apart.", "relaxation_energy_eV": {"HSE06": 4.79, "DD-r²SCAN": 5.24, "HISS": 5.36, "r²SCAN": 4.43}, "phonon_energy_meV": {"HSE06": 52, "DD-r²SCAN": 54, "HISS": 54, "r²SCAN": 52}, "Huang_Rhys_factor": {"HSE06": 88.0, "DD-r²SCAN": 93.0, "HISS": 95.0, "r²SCAN": 81.0}}], "electron_capture": {"reaction": "N_O–Zr_Al(+2) + e⁻ → N_O–Zr_Al(+1)", "centre": "attractive", "energy_released_eV": {"HSE06": 7.0, "DD-r²SCAN": 8.29, "HISS": 7.87, "r²SCAN": 7.03}, "barrier_rests_on_an_extended_curve_in": "HSE06, DD-r²SCAN, HISS and r²SCAN", "emitted_light_eV": {"HSE06": 2.21, "DD-r²SCAN": 3.05, "HISS": 2.51, "r²SCAN": 2.6}, "its_width_at_0_K_eV": {"HSE06": 1.07, "DD-r²SCAN": 1.17, "HISS": 1.03, "r²SCAN": 1.19}, "doubts_on_the_cross_section": "In HSE06 and HISS the curves cross close to the minimum at which the coupling was taken, where a coupling that is linear in the move vanishes, so the cross-section may be off tenfold or more, mostly by being too small. An attractive centre often captures much faster through its hydrogen-like states.", "direct_multiphonon_cross_section_at_300_K_cm²": {"HSE06": 9.2e-17, "DD-r²SCAN": 8.4e-19, "HISS": 6.1e-18, "r²SCAN": 2.9e-17}, "its_range_among_the_hybrids_in_decades": 2.0, "in_HSE06": {"coupling_eV_per_u½Å": 0.42, "coupling_taken_at": "N_O–Zr_Al(+2)", "Sommerfeld_factor_at_300_K": 20.0, "coefficient_at_300_K_cm³_per_s": 1.7e-09, "cross_section_cm²": {"150 K": 1.1e-16, "450 K": 1.4e-16}, "its_activation_energy_near_300_K_eV": 0.01}}, "hole_capture": {"reaction": "N_O–Zr_Al(+1) + h⁺ → N_O–Zr_Al(+2)", "centre": "repulsive", "energy_released_eV": {"HSE06": 1.11, "DD-r²SCAN": 1.86, "HISS": 1.58, "r²SCAN": 0.12}, "absorbed_light_that_frees_the_carrier_eV": {"HSE06": 5.9, "DD-r²SCAN": 7.1, "HISS": 6.94, "r²SCAN": 4.55}, "direct_multiphonon_cross_section_at_300_K_cm²": {"HSE06": 3.3e-22, "DD-r²SCAN": 2.3e-18, "HISS": 3.6e-21, "r²SCAN": "under 1e-24"}, "its_range_among_the_hybrids_in_decades": 3.8, "in_HSE06": {"coupling_eV_per_u½Å": 0.029, "coupling_taken_at": "N_O–Zr_Al(+2)", "Sommerfeld_factor_at_300_K": 0.0013, "coefficient_at_300_K_cm³_per_s": 2.7e-15, "cross_section_cm²": {"150 K": "under 1e-24", "450 K": 2e-20}, "its_activation_energy_near_300_K_eV": 0.29}}, "agreement_between_methods": {"the_level_lies": {"in the gap's lower half": "HSE06, DD-r²SCAN, HISS and r²SCAN"}, "the_lower_barrier_on_the_curves_is": {"the hole's": "HSE06, DD-r²SCAN and HISS", "neither, within 0.05 eV or both too high": "r²SCAN"}, "the_electron's_capture_is": {"inverted": "HSE06, DD-r²SCAN, HISS and r²SCAN"}, "the_hole's_capture_is": {"not inverted": "HSE06, DD-r²SCAN, HISS and r²SCAN"}, "range_of_λ_among_the_hybrids_as_percent_of_its_mean": 13}, "atoms_in_HSE06": {"orbital_that_takes_the_carrier": "By Löwdin's projections at x = 0.43 and one k-point, which can make like atoms differ, it has 56% on N1 (mostly p) and 25% on O1 (mostly p), and 1% on the half of the atoms that is furthest from the defect.", "bonds_and_near_distances_that_change_most_Å_from_+2_to_+1": ["O1–N1 1.562 → 2.622", "Al6–O1 2.895 → 2.017", "O1–Al5 2.022 → 1.868", "Al4–O1 2.111 → 1.968", "Al2–O6 1.840 → 1.980", "N1–Zr1 2.299 → 2.177"], "columns": "atom | place at x = 0, in Å from the defect's middle | move to x = 1, in Å | moments at x = 0 and 1, in μB | Bader charges likewise", "nearest_atoms": ["N1 | -0.28 -0.69 0.87 | -0.23 0.07 -0.25 | 0.00 0.69 | -1.31 -1.61", "Zr1 | 0.28 0.69 -0.87 | -0.01 0.03 -0.03 | 0.00 0.05 | 2.67 2.67", "O1 | 0.66 -0.75 2.12 | 0.45 0.13 0.56 | 0.00 0.04 | -1.17 -1.70", "O2 | 1.08 -0.91 -1.67 | -0.02 0.00 -0.01 | 0.00 0.00 | -1.58 -1.59", "Al1 | 0.27 -2.19 -0.28 | -0.04 0.04 -0.02 | 0.00 0.03 | 2.57 2.57", "O3 | 1.21 2.25 -1.65 | 0.02 0.03 0.01 | 0.00 0.01 | -1.57 -1.58", "O4 | -1.58 0.83 -1.60 | -0.01 0.00 -0.02 | 0.00 0.01 | -1.59 -1.59", "Al2 | 0.07 0.97 1.93 | 0.11 -0.18 0.01 | 0.00 0.03 | 2.58 2.58", "Al3 | -2.20 -0.68 1.49 | -0.02 0.01 -0.04 | 0.00 0.03 | 2.58 2.58", "O5 | 1.77 0.84 0.57 | -0.02 -0.03 0.02 | 0.00 0.01 | -1.61 -1.62", "O6 | -0.57 2.07 0.60 | 0.01 -0.03 0.00 | 0.00 0.00 | -1.66 -1.65", "Al4 | 2.61 -0.63 1.33 | -0.01 0.00 0.08 | 0.00 0.00 | 2.59 2.59", "Al5 | 0.12 -2.07 3.56 | 0.09 0.07 0.01 | 0.00 0.00 | 2.58 2.59", "Al6 | 2.73 -0.63 4.15 | -0.12 0.00 -0.10 | 0.00 0.00 | 2.58 2.59"]}, "curves_in_HSE06": {"columns": "x | Q in u½Å | the cell's energy in eV above its own minimum, of N_O–Zr_Al(+2) | of N_O–Zr_Al(+1). Brackets mark a point that the curve leaves out, as one charge's electrons are changing their state there or before it, and a dash one that wasn't obtained.", "points": ["-0.37 | -1.43 | 2.678 | –", "-0.30 | -1.15 | 1.461 | –", "-0.22 | -0.83 | 0.634 | –", "-0.16 | -0.60 | 0.290 | (5.609)", "0.00 | 0.00 | 0.000 | 4.396", "0.14 | 0.55 | 0.136 | 3.069", "0.29 | 1.10 | 0.422 | 2.010", "0.43 | 1.65 | 0.748 | 1.247", "0.57 | 2.21 | 1.054 | 0.705", "0.71 | 2.76 | 1.312 | 0.326", "0.86 | 3.31 | 1.523 | 0.087", "1.00 | 3.86 | 1.726 | 0.000", "1.18 | 4.57 | 2.109 | 0.184", "1.32 | 5.11 | 2.645 | 0.651", "1.45 | 5.60 | 3.486 | 1.463", "1.57 | 6.05 | 4.710 | 2.677"]}, "host_crystal": {"primitive_cell_Å": ["-4.7596 0.0000 0.0000", "2.3798 -4.1219 0.0000", "-2.3798 1.3740 4.3321"], "supercell_matrix": [[-2, -3, -1], [0, 2, -1], [3, 0, -1]], "nearest_image_Å": 12.7, "means_over_directions_in_r²SCAN": {"optical_permittivity": 3.1, "static_permittivity": 10.1, "mean_longitudinal_optical_phonon_meV": 108}, "masses_of_one_band_and_valley_in_HSE06": {"electron": {"density_of_states": 0.38, "harmonic_mean": 0.38}, "hole": {"density_of_states": 2.1, "harmonic_mean": 0.9}}}, "notes_on_the_results": {"notes_with_values_in_HSE06_unless_they_name_another_method": ["The search for starts, in HSE06 or r²SCAN, met a state a little under its own lowest N_O–Zr_Al(+2), at this charge or another, in which the host had rearranged further or another defect had formed. That state wasn't taken as a start.", "At the other charge's structure N_O–Zr_Al(+2) has a lower electronic state than the one whose values are given: by 0.51 eV in HSE06 (net spin 2 μB), 0.82 eV in DD-r²SCAN (net spin 2 μB) and 0.72 eV in HISS (net spin 2 μB).", "In the search for starts this pair at +2 lay above its separated parts at every Fermi level, so there it isn't bound, and would last only while they can't move.", "In HSE06, DD-r²SCAN, HISS and r²SCAN an atom moves by over 0.6 Å, so one straight vibration describes the change only roughly."]}, "run_times": ["HSE06 relaxation and search for lower electronic states in our DFT code, 3 runs (190 atoms): 25 to 29 s each on one H100.", "HSE06 in our DFT code: both charges' relaxations, the points of both curves, and the searches for lower electronic states (190 atoms): 211 s on one H100.", "HSE06 relaxation of the perfect supercell, and band edges in the primitive cell, in our DFT code (190 atoms): 22 s on one H200.", "HSE06 electron–phonon couplings with the band edges in our DFT code (190 atoms): 55 s on one H100.", "DD-r²SCAN in our DFT code: both charges' relaxations, the points of both curves, and the searches for lower electronic states (190 atoms): 336 s on one H100.", "DD-r²SCAN relaxation of the perfect supercell, and band edges in the primitive cell, in our DFT code (190 atoms): 14 s on one H200.", "HISS in our DFT code: both charges' relaxations, the points of both curves, and the searches for lower electronic states (190 atoms): 260 s on one H100.", "HISS relaxation of the perfect supercell, and band edges in the primitive cell, in our DFT code (190 atoms): 28 s on one H200.", "r²SCAN in our DFT code: both charges' relaxations, the points of both curves, and the searches for lower electronic states (190 atoms): 856 s on 32 vCPUs (Intel Xeon 6975P-C).", "r²SCAN relaxation of the perfect supercell, and band edges in the primitive cell, in our DFT code (190 atoms): 12 s on 32 vCPUs (AMD EPYC)."]}